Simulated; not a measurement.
{"series": "Responses to fields and strains: Hf0.5Zr0.5O2 with n Ti on cation sites, in a cell of 32 formula units, as a (111) film at 0% strain", "what_changes": "the number n", "about": "These values are gathered from the members' own records, and the series may have further members that aren't given here. A pair of members is compared in the methods that have both. The methods disagree on it if two put it in opposite orders, each by more than any stated margin, and it's otherwise too close to tell if one is within that margin. Signs are counted likewise. A percentage is null where the mean size is within the margin. Agreement between methods doesn't show that they're right.", "quantities": [{"quantity": "the polar phase's static permittivity normal to the film", "methods_and_checks": ["DFT, for one domain at 0 K, from structures that the learned potential PET-MAD proposed. Each functional has its own relaxations. Against measurements, the static permittivity of stress-free cells in r²SCAN+rVV10 had errors of −31 to +145% (8 values) in HfO2 and its alloys and −11 to +27% (6 values) in ZrO2 and its alloys."], "members": [{"member": "n = 0 (Hf16Zr16O64)", "r²SCAN+rVV10": 23.0, "r²SCAN": 23.7, "PBEsol": 24.3, "LDA": 22.8}, {"member": "n = 2 (Hf15Zr15Ti2O64)", "r²SCAN+rVV10": 24.9, "r²SCAN": 25.9, "PBEsol": 26.3, "LDA": 24.5}, {"member": "n = 4 (Hf14Zr14Ti4O64)", "r²SCAN+rVV10": 26.7, "r²SCAN": 28.2, "PBEsol": 28.1, "LDA": 26.1}], "agreement": {"margin": 0.3, "all methods": {"on_each_member's_sign": {"agree": 3, "disagree": 0}, "on_each_pair's_order": {"agree": 3, "disagree": 0}}, "r²SCAN against r²SCAN+rVV10": {"on_each_member's_sign": {"agree": 3, "disagree": 0}, "on_each_pair's_order": {"agree": 3, "disagree": 0}, "mean_difference": 1.07, "mean_absolute_difference_as_percent_of_the_mean_size": 4.3, "mean_absolute_difference_in_changes_between_members_as_percent_of_their_mean_size": 21.6}, "PBEsol against r²SCAN+rVV10": {"on_each_member's_sign": {"agree": 3, "disagree": 0}, "on_each_pair's_order": {"agree": 3, "disagree": 0}, "mean_difference": 1.37, "mean_absolute_difference_as_percent_of_the_mean_size": 5.5, "mean_absolute_difference_in_changes_between_members_as_percent_of_their_mean_size": 2.7}, "LDA against r²SCAN+rVV10": {"on_each_member's_sign": {"agree": 3, "disagree": 0}, "on_each_pair's_order": {"agree": 3, "disagree": 0}, "mean_difference": -0.4, "mean_absolute_difference_as_percent_of_the_mean_size": 1.6, "mean_absolute_difference_in_changes_between_members_as_percent_of_their_mean_size": 10.8}}}, {"quantity": "the polar phase's e33, in C/m²", "methods_and_checks": ["DFT, for one domain at 0 K, from structures that the learned potential PET-MAD proposed. Each functional has its own relaxations. Signs are for an axis along the polarisation, as counted from the fluorite structure. This quantity wasn't checked against measurements in HfO2 or ZrO2."], "members": [{"member": "n = 0 (Hf16Zr16O64)", "r²SCAN+rVV10": -1.51, "r²SCAN": -1.37, "PBEsol": -1.44, "LDA": -1.61}, {"member": "n = 2 (Hf15Zr15Ti2O64)", "r²SCAN+rVV10": -1.82, "r²SCAN": -1.87, "PBEsol": -1.7, "LDA": -1.72}, {"member": "n = 4 (Hf14Zr14Ti4O64)", "r²SCAN+rVV10": -2.26, "r²SCAN": -2.27, "PBEsol": -2.08, "LDA": -1.88}], "agreement": {"margin": 0.015, "all methods": {"on_each_member's_sign": {"agree": 3, "disagree": 0}, "on_each_pair's_order": {"agree": 3, "disagree": 0}}, "r²SCAN against r²SCAN+rVV10": {"on_each_member's_sign": {"agree": 3, "disagree": 0}, "on_each_pair's_order": {"agree": 3, "disagree": 0}, "mean_difference": 0.0267, "mean_absolute_difference_as_percent_of_the_mean_size": 3.6, "mean_absolute_difference_in_changes_between_members_as_percent_of_their_mean_size": 25.3}, "PBEsol against r²SCAN+rVV10": {"on_each_member's_sign": {"agree": 3, "disagree": 0}, "on_each_pair's_order": {"agree": 3, "disagree": 0}, "mean_difference": 0.123, "mean_absolute_difference_as_percent_of_the_mean_size": 6.6, "mean_absolute_difference_in_changes_between_members_as_percent_of_their_mean_size": 14.7}, "LDA against r²SCAN+rVV10": {"on_each_member's_sign": {"agree": 3, "disagree": 0}, "on_each_pair's_order": {"agree": 3, "disagree": 0}, "mean_difference": 0.127, "mean_absolute_difference_as_percent_of_the_mean_size": 10.4, "mean_absolute_difference_in_changes_between_members_as_percent_of_their_mean_size": 64.0}}}, {"quantity": "the polar phase's d33 with its plane clamped, in pm/V", "methods_and_checks": ["DFT, for one domain at 0 K, from structures that the learned potential PET-MAD proposed. Each functional has its own relaxations. Signs are for an axis along the polarisation, as counted from the fluorite structure. This quantity wasn't checked against measurements in HfO2 or ZrO2."], "members": [{"member": "n = 0 (Hf16Zr16O64)", "r²SCAN+rVV10": -2.18, "r²SCAN": -2.38, "PBEsol": -2.06, "LDA": -1.77}, {"member": "n = 2 (Hf15Zr15Ti2O64)", "r²SCAN+rVV10": -2.01, "r²SCAN": -2.71, "PBEsol": -1.7, "LDA": -1.27}, {"member": "n = 4 (Hf14Zr14Ti4O64)", "r²SCAN+rVV10": -3.86, "r²SCAN": -5.2, "PBEsol": -3.52, "LDA": -2.14}], "agreement": {"margin": 0.05, "all methods": {"on_each_member's_sign": {"agree": 3, "disagree": 0}, "on_each_pair's_order": {"agree": 2, "disagree": 1}}, "r²SCAN against r²SCAN+rVV10": {"on_each_member's_sign": {"agree": 3, "disagree": 0}, "on_each_pair's_order": {"agree": 2, "disagree": 1}, "mean_difference": -0.747, "mean_absolute_difference_as_percent_of_the_mean_size": 27.8, "mean_absolute_difference_in_changes_between_members_as_percent_of_their_mean_size": 61.6}, "PBEsol against r²SCAN+rVV10": {"on_each_member's_sign": {"agree": 3, "disagree": 0}, "on_each_pair's_order": {"agree": 3, "disagree": 0}, "mean_difference": 0.257, "mean_absolute_difference_as_percent_of_the_mean_size": 9.6, "mean_absolute_difference_in_changes_between_members_as_percent_of_their_mean_size": 11.9}, "LDA against r²SCAN+rVV10": {"on_each_member's_sign": {"agree": 3, "disagree": 0}, "on_each_pair's_order": {"agree": 3, "disagree": 0}, "mean_difference": 0.957, "mean_absolute_difference_as_percent_of_the_mean_size": 35.7, "mean_absolute_difference_in_changes_between_members_as_percent_of_their_mean_size": 70.8}}}, {"quantity": "the tetragonal phase's static permittivity normal to the film, with its fourfold axis at about 55° to the film's normal", "methods_and_checks": ["DFT, for one domain at 0 K, from structures that the learned potential PET-MAD proposed. Each functional has its own relaxations. Against measurements, the static permittivity of stress-free cells in r²SCAN+rVV10 had errors of −31 to +145% (8 values) in HfO2 and its alloys and −11 to +27% (6 values) in ZrO2 and its alloys."], "members": [{"member": "n = 0 (Hf16Zr16O64)", "r²SCAN+rVV10": 66.4, "r²SCAN": 85.7, "PBEsol": 68.5, "LDA": 48.3}, {"member": "n = 2 (Hf15Zr15Ti2O64)", "note": "In r²SCAN+rVV10, r²SCAN and PBEsol the tetragonal cell has distorted with the cell's own period, and only 53 to 70% of the Hf and Zr that could have eight bonds keep them. That can halve its permittivity.", "r²SCAN+rVV10": 39.1, "r²SCAN": 35.4, "PBEsol": 41.2, "LDA": 37.3}, {"member": "n = 4 (Hf14Zr14Ti4O64)", "note": "In every method the tetragonal cell has distorted with the cell's own period, and only 50 to 57% of the Hf and Zr that could have eight bonds keep them. That can halve its permittivity.", "r²SCAN+rVV10": 63.4, "PBEsol": 97.9, "LDA": 83.9}], "agreement": {"margin": 0.6, "all methods": {"on_each_member's_sign": {"agree": 3, "disagree": 0}, "on_each_pair's_order": {"agree": 2, "disagree": 1}}, "PBEsol against r²SCAN+rVV10": {"on_each_member's_sign": {"agree": 3, "disagree": 0}, "on_each_pair's_order": {"agree": 2, "disagree": 1}, "mean_difference": 12.9, "mean_absolute_difference_as_percent_of_the_mean_size": 22.9, "mean_absolute_difference_in_changes_between_members_as_percent_of_their_mean_size": 118.7}, "LDA against r²SCAN+rVV10": {"on_each_member's_sign": {"agree": 3, "disagree": 0}, "on_each_pair's_order": {"agree": 2, "disagree": 1}, "mean_difference": 0.2, "mean_absolute_difference_as_percent_of_the_mean_size": 23.9, "mean_absolute_difference_in_changes_between_members_as_percent_of_their_mean_size": 141.4}, "r²SCAN against r²SCAN+rVV10": {"on_each_member's_sign": {"agree": 2, "disagree": 0}, "on_each_pair's_order": {"agree": 1, "disagree": 0}, "mean_difference": 7.8, "mean_absolute_difference_as_percent_of_the_mean_size": 21.8, "mean_absolute_difference_in_changes_between_members_as_percent_of_their_mean_size": 84.2}}}, {"quantity": "the monoclinic phase's static permittivity normal to the film, with its long axis (when stress-free) at about 55° to the film's normal, its twofold axis at about 55° to the film's normal and the normal within its acute angle", "methods_and_checks": ["DFT, for one domain at 0 K, from structures that the learned potential PET-MAD proposed. Each functional has its own relaxations. Against measurements, the static permittivity of stress-free cells in r²SCAN+rVV10 had errors of −31 to +145% (8 values) in HfO2 and its alloys and −11 to +27% (6 values) in ZrO2 and its alloys."], "members": [{"member": "n = 0 (Hf16Zr16O64)", "note": "In every method the monoclinic cell lies 27 to 32% of the way from the pure phase to the tetragonal phase, so its permittivity can be far from an undistorted one's.", "r²SCAN+rVV10": 21.6, "r²SCAN": 22.0, "PBEsol": 22.1, "LDA": 21.0}, {"member": "n = 2 (Hf15Zr15Ti2O64)", "note": "In r²SCAN+rVV10, r²SCAN and LDA the monoclinic cell lies 26 to 30% of the way from the pure phase to the polar phase or the tetragonal phase, so its permittivity can be far from an undistorted one's.", "r²SCAN+rVV10": 22.1, "r²SCAN": 22.4, "PBEsol": 22.8, "LDA": 21.9}, {"member": "n = 4 (Hf14Zr14Ti4O64)", "note": "In r²SCAN+rVV10, r²SCAN and PBEsol the monoclinic cell lies 25 to 28% of the way from the pure phase to the polar phase, so its permittivity can be far from an undistorted one's.", "r²SCAN+rVV10": 25.4, "r²SCAN": 26.0, "PBEsol": 26.5, "LDA": 25.5}], "agreement": {"margin": 0.3, "all methods": {"on_each_member's_sign": {"agree": 3, "disagree": 0}, "on_each_pair's_order": {"agree": 3, "disagree": 0}}, "r²SCAN against r²SCAN+rVV10": {"on_each_member's_sign": {"agree": 3, "disagree": 0}, "on_each_pair's_order": {"agree": 3, "disagree": 0}, "mean_difference": 0.433, "mean_absolute_difference_as_percent_of_the_mean_size": 1.9, "mean_absolute_difference_in_changes_between_members_as_percent_of_their_mean_size": 7.9}, "PBEsol against r²SCAN+rVV10": {"on_each_member's_sign": {"agree": 3, "disagree": 0}, "on_each_pair's_order": {"agree": 3, "disagree": 0}, "mean_difference": 0.767, "mean_absolute_difference_as_percent_of_the_mean_size": 3.3, "mean_absolute_difference_in_changes_between_members_as_percent_of_their_mean_size": 15.8}, "LDA against r²SCAN+rVV10": {"on_each_member's_sign": {"agree": 3, "disagree": 0}, "on_each_pair's_order": {"agree": 3, "disagree": 0}, "mean_difference": -0.233, "mean_absolute_difference_as_percent_of_the_mean_size": 1.3, "mean_absolute_difference_in_changes_between_members_as_percent_of_their_mean_size": 18.4}}}]}